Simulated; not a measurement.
{"formula": "Mg2GaPN4", "space_group": "Pmn2_1", "property": "Seebeck coefficient against doping and temperature", "of": {"carriers": "electrons"}, "method": {"name": "Boltzmann equation at a constant relaxation time, on r²SCAN's bands with spin–orbit coupling", "program": "The DFT code and BoltzTraP2 26.3.1"}, "notes": ["BoltzTraP2 interpolated the bands from 192 k-points that symmetry leaves distinct, and misses further points near the edges by about 1 meV.", "Each mass is that of one parabolic band with as many electrons and the same conductivity or Seebeck coefficient.", "The values without an axis are for grains of all orientations side by side.", "While one sign of carrier conducts, the coefficient depends on how the relaxation time changes with energy, and not on its length. The second set of values has scattering in proportion to the density of states, which in doped crystals missed measurements by more, nearly always falling short, and sometimes had the wrong sign.", "The highest power factor is sought among the dopings of 10¹⁷ to 10²¹ per cm³ that give the coefficient the carriers' own sign, and leave the Fermi level within 0.5 eV of the gap.", "Doping only moves the Fermi level in the static crystal's bands, which is crude at 10²¹ per cm³. Phonon drag and polarons are left out, and whether the crystal can be so doped or so heated isn't calculated.", "The remaining notes are on the crystal's structure and ground state.", "The gap in r²SCAN is typically 20 to 30% too narrow, by our tests."], "caution": "Some of these results are doubtful; see the notes after them.", "values": {"net_doping_per_cm3": [1e+18, 1e+19, 1e+20, 1e+21], "seebeck_coefficient_microvolt_per_K": {"300 K": [-353, -168, -48, null], "600 K": [-444, -251, -93, null], "900 K": [-499, -304, -131, null]}, "seebeck_coefficient_with_scattering_by_density_of_states_microvolt_per_K": {"300 K": [-303, -127, -26, null], "600 K": [-392, -202, -55, null], "900 K": [-444, -249, -82, null]}, "seebeck_coefficient_by_axis_microvolt_per_K": {"a": {"300 K": [-354, -169, -50, null], "600 K": [-446, -253, -95, null], "900 K": [-503, -307, -136, null]}, "b": {"300 K": [-353, -168, -49, null], "600 K": [-444, -251, -93, null], "900 K": [-499, -304, -131, null]}, "c": {"300 K": [-351, -166, -45, null], "600 K": [-440, -246, -87, null], "900 K": [-491, -296, -120, null]}}, "conductivity_over_relaxation_time_1e18_per_ohm_m_s": {"300 K": [0.085, 0.84, 7.6, null], "600 K": [0.082, 0.81, 7.5, null], "900 K": [0.078, 0.77, 7.2, null]}, "conductivity_over_relaxation_time_by_axis_1e18_per_ohm_m_s": {"a": {"300 K": [0.12, 1.2, 11, null], "600 K": [0.11, 1.1, 11, null], "900 K": [0.11, 1.1, 10, null]}, "b": {"300 K": [0.075, 0.74, 6.7, null], "600 K": [0.072, 0.71, 6.6, null], "900 K": [0.068, 0.68, 6.4, null]}, "c": {"300 K": [0.063, 0.62, 5.3, null], "600 K": [0.059, 0.58, 5.1, null], "900 K": [0.055, 0.54, 4.8, null]}}, "fermi_level_above_the_conduction_band_bottom_eV": {"300 K": [-0.04, 0.04, 0.22, null], "600 K": [-0.14, -0.01, 0.21, null], "900 K": [-0.25, -0.07, 0.19, null]}, "conductivity_mass_in_electron_masses": {"300 K": [0.33, 0.34, 0.37, null], "600 K": [0.35, 0.35, 0.38, null], "900 K": [0.36, 0.36, 0.39, null]}, "seebeck_mass_in_electron_masses": {"300 K": [0.33, 0.34, 0.35, null], "600 K": [0.34, 0.34, 0.35, null], "900 K": [0.35, 0.35, 0.36, null]}, "highest_power_factor_over_relaxation_time_1e10_W_per_m_K2_s": {"300 K": 2.5, "600 K": 6.8, "900 K": 12}, "doping_at_that_power_factor_per_cm3": {"300 K": 2e+19, "600 K": 5e+19, "900 K": 1e+20}, "seebeck_coefficient_at_that_power_factor_microvolt_per_K": {"300 K": -129, "600 K": -132, "900 K": -131}, "gap_of_these_bands_eV": 3.13}, "structure": {"cell": {"a": 6.144, "b": 5.633, "c": 5.075}, "sites": [["Mg", "4b", 0.2479, 0.171, 0], ["Ga", "2a", 0, 0.3542, 0.4933], ["P", "2a", 0, 0.6644, 0.9904], ["N", "2a", 0, 0.3924, 0.1112], ["N", "2a", 0, 0.6553, 0.667], ["N", "4b", 0.2226, 0.8126, 0.089]], "relaxed_in": "r²SCAN", "starting_structure": "a calculated one from the Alexandria database"}, "ground_state": {"method": "r²SCAN", "program": "dft", "energy_above_hull_meV_per_atom": 34, "magnetic_order": "none"}, "notes_on_the_results": {"notes": ["The bands have a gap of 3.13 eV, against a gap of 3.13 eV without spin–orbit coupling.", "Within 0.3 eV of their bottom, the conduction bands have minima at Γ (one valley).", "A null Seebeck coefficient at one doping is where the Fermi level would lie over 0.5 eV beyond the gap, which wasn't calculated."], "on_the_method": {"known_error": "In our only tests with gaps over 1 eV in r²SCAN, on three oxides and TiCoSb, whose gaps reach 2.2 eV, it fell short of all 14 measured coefficients, typically by a third."}}, "run_times": {"this_property": ["r²SCAN+SOC single point with band energies, 3 runs (16 atoms, 54 k-points): from 25 s (bands at 45 k-points) to 45 s (bands at 117 k-points) on 16 vCPUs (AMD EPYC), summing to 1.7 min.", "BoltzTraP2, band interpolation and Boltzmann transport (16 atoms, 16 bands, 192 irreducible k-points): 6 s on 4 vCPUs (Intel Xeon).", "BoltzTraP2, band interpolation and search for valleys (16 atoms, 16 bands, 192 irreducible k-points): 3 s on 4 vCPUs (AMD EPYC).", "Together these used 28 vCPU-minutes."]}}